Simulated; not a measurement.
{"formula": "LiN3", "space_group": "C2/m", "property": "a first look at the mean thermal expansion and, from orthorhombic up, each axis's", "method": {"name": "quasi-harmonic phonons in a learned potential, starting from the crystal as relaxed in r²SCAN", "program": "the learned potential PET-OMat", "settings": {"potential": "PET-OMat"}, "in_general": "The potential, not DFT, relaxes the crystal, whose phonons are calculated with it pulled and pushed. Grüneisen's relation gives the expansion, at the volume of 0 K. A potential's phonons can change erratically with strain. Which axis expands most is often wrong. The potential gives the forces and stresses. Our own scripts relax the crystal and take its compliance and force constants by finite differences, phonopy interpolates those, and the scripts sum over the modes."}, "caution": "Some of these results are doubtful; see the notes after them.", "values": {"mean_linear_thermal_expansion_at_300_K_by_a_learned_potential_in_10⁻⁶/K": null, "mean_linear_thermal_expansion_from_300_to_1000_K_by_a_learned_potential_in_10⁻⁶/K": null, "mean_Grüneisen_parameter_at_300_K_by_a_learned_potential": null, "thermal_pressure_coefficient_at_300_K_by_a_learned_potential_in_MPa/K": null, "Reuss_bulk_modulus_at_300_K_by_a_learned_potential_in_GPa": null, "heat_capacity_at_constant_pressure_at_300_K_by_a_learned_potential_in_J/(K·mol_of_atoms)": null, "thermal_expansion_along_a_at_300_K_by_a_learned_potential_in_10⁻⁶/K": null, "thermal_expansion_along_b_at_300_K_by_a_learned_potential_in_10⁻⁶/K": null, "thermal_expansion_along_c_at_300_K_by_a_learned_potential_in_10⁻⁶/K": null}, "structure": {"cell": {"a": 5.541, "b": 3.296, "c": 4.849, "beta": 105.03}, "sites": [["Li", "2a", 0, 0, 0], ["N", "2d", 0, 0.5, 0.5], ["N", "4i", 0.3849, 0, 0.2605]], "relaxed_in": "r²SCAN", "starting_structure": "a calculated one from the Materials Project"}, "notes_on_the_results": {"notes": ["Thermal expansion, quasi-harmonic to first order, in the learned potential PET-OMat, which learned PBE: not settled, since on a structure that the potential relaxed and DFT didn't, the crystal's phonons, averaged over its pulls and pushes, have an imaginary mode of 52i cm⁻¹ at q = (0.35, 0, −0.12), which has 89% of its kinetic energy on N. It may be unstable, or turn so under a slight strain, but a potential can also invent such a mode. Here q is in the reciprocal axes of the conventional cell."]}, "run_times": {"this_calculation": ["The learned potential PET-OMat, relaxation (4 atoms): 14 s on 4 vCPUs (Intel Xeon).", "The learned potential PET-OMat, relaxation, and quasi-harmonic phonons in supercells (4-atom unit cell): 43 s on 4 vCPUs (Intel Xeon).", "Together these used 3.8 vCPU-minutes."]}}